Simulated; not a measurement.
{"formula": "Ti2CN", "space_group": "P4/mmm", "property": "shifts of the vibrations at Γ with pressure", "method": {"name": "harmonic modes at Γ, from force constants by perturbation theory in r²SCAN, in cells with 2% less and more volume, with the shape and atoms relaxed", "program": "The DFT code, with our own scripts for the modes and their slopes", "known_error": "In our only test on a metal, Sb, the slope was nearly twice the measured one, while in 14 insulators without moments, half of 62 measured slopes, all under 10 cm⁻¹ per GPa, were met within 0.4."}, "notes": ["A Grüneisen parameter is −d ln ν/d ln V, and a slope is that times the frequency over the bulk modulus, both at zero pressure and 0 K.", "In our tests, two codes' Grüneisen parameters differed by up to 0.15 for lines above 170 cm⁻¹, and mostly by up to 0.4 for those from 90 to 150, and none under 90 was compared.", "The k-points can move a metal's low modes far: in our tests a denser mesh raised one by half in one metal, and made a large imaginary one real in another."], "caution": "Some of these results are doubtful; see the notes after them.", "structure": {"cell": {"a": 3.025, "c": 4.275}, "sites": [["Ti", "1a", 0, 0, 0], ["Ti", "1d", 0.5, 0.5, 0.5], ["C", "1b", 0, 0, 0.5], ["N", "1c", 0.5, 0.5, 0]], "relaxed_in": "r²SCAN", "starting_structure": "an ordered model of a disordered alloy, made by putting other elements into a structure from the Materials Project or the Crystallography Open Database and relaxing it with the learned potential PET-OMat"}, "values": {"highest_mode_slope_cm-1_per_GPa": 2.8, "highest_mode_gruneisen_parameter": 1.3, "least_gruneisen_parameter_of_modes_from_50_cm-1": 1.3, "modes": [{"frequency_cm-1": 295, "symmetry": "Eu", "allowed_in": "infrared", "gruneisen_parameter": 1.44, "slope_cm-1_per_GPa": 1.5, "kinetic_energy_and_motion": "Ti 98%"}, {"frequency_cm-1": 335, "symmetry": "A2u", "allowed_in": "infrared", "gruneisen_parameter": 2.41, "slope_cm-1_per_GPa": 2.9, "kinetic_energy_and_motion": "Ti 98%"}, {"frequency_cm-1": 502, "symmetry": "Eu", "allowed_in": "infrared", "gruneisen_parameter": 2.01, "slope_cm-1_per_GPa": 3.6, "kinetic_energy_and_motion": "N 87%; stretches Ti–N"}, {"frequency_cm-1": 527, "symmetry": "A2u", "allowed_in": "infrared", "gruneisen_parameter": 1.9, "slope_cm-1_per_GPa": 3.6, "kinetic_energy_and_motion": "N 72%, Ti 20%; stretches Ti–N"}, {"frequency_cm-1": 580, "symmetry": "Eu", "allowed_in": "infrared", "gruneisen_parameter": 1.67, "slope_cm-1_per_GPa": 3.5, "kinetic_energy_and_motion": "C 88%; stretches Ti–C"}, {"frequency_cm-1": 610, "symmetry": "A2u", "allowed_in": "infrared", "gruneisen_parameter": 1.3, "slope_cm-1_per_GPa": 2.8, "kinetic_energy_and_motion": "C 82%; stretches Ti–C"}], "bulk_modulus_GPa": 281, "percent_change_of_axes_for_1_percent_of_volume": {"a": 0.33, "c": 0.34}}, "ground_state": {"method": "r²SCAN", "program": "dft", "energy_above_hull_meV_per_atom": 6, "magnetic_order": "none"}, "notes_on_the_results": {"notes": ["If it's really a metal, free electrons largely hide the infrared lines.", "A separate calculation of its harmonic spectrum, by frozen waves, found no imaginary mode at its own wavevectors.", "The remaining notes are on the crystal's structure and ground state.", "The crystal lies 6 meV per atom above another structure of this formula, one from our own calculations in space group I4_1/amd."]}, "run_times": {"this_property": ["r²SCAN relaxation in a fixed cell, 5 runs (4 atoms, 5,324 k-points, 1 step): 5 to 7 s each on 16 vCPUs (AMD EPYC), summing to 31 s.", "r²SCAN DFPT Γ-point phonons with their ground state, 3 runs (4 atoms, 4,950 k-points): 2.0 to 2.6 min each on 16 vCPUs (AMD EPYC), summing to 6.6 min.", "Together these used 1.9 vCPU-hours."]}}